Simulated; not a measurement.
{"conductor": "Au (fcc)", "space_group": "Fm-3m (225)", "shape": "a free-standing (111) film", "atoms_in_the_bare_cut's_repeat": "Au21", "nominal_thickness_nm_at_r²SCAN's_lattice": 5.0, "series": ["The (111) films of Au (fcc)"], "about": "The ballistic conductance counts the channels that are open along the current, with the atoms at rest. It's the most that this perfect periodic structure could pass, with ideal contacts, and isn't a resistivity: a real line conducts far less once it's longer than a mean free path, and roughness can scatter its surface's states most.", "method": "Plane-wave PAW DFT in VASP, in r²SCAN, PBEsol, RPBE and PBEsol+SOC, at 450 eV, with the datasets Au, about 15 Å of vacuum and no dipole correction. The structure is r²SCAN's, and in PBEsol and RPBE it's scaled evenly to that method's own bulk volume, without being relaxed again. PBEsol+SOC adds spin–orbit coupling to PBEsol's converged potential, without further self-consistency. The self-consistent run, which gives the work function, has a Gaussian smearing of 0.06 eV, and k-points that span 96 Å or more. In its fixed potential we took the bands and their slopes at 514 k-points in r²SCAN. Our own script then continued each level linearly across its cell of that mesh, found the chemical potential at 300 K, and averaged the number of open channels over the electrons' energies. The bulk's values are calculated likewise, along the same direction. The nominal thickness is that of a layer that holds the conductor's atoms at the bulk's mean volume for an atom. The excess energy is at 0 K, over as much of the bulk crystal as its atoms make. 1 fΩ m² is 10⁻¹⁵ Ω m², and one quantum is 77.5 µS.", "structure_found_by": "It's a flat cut through the crystal. It keeps r²SCAN's bulk lattice along its plane, in the shortest repeat. PBEsol relaxed all its atoms, both as cut and from a shaken start with no symmetry. The shaken one ended 0.010 eV lower, and r²SCAN then relaxed that. Longer repeats and other packings weren't searched, so it needn't be the lowest form, and a real film might reconstruct or break up. r²SCAN's relaxation has 0.1 eV of smearing, and k-points that span 40 Å or more. With those it also tried a start with parallel moments and one with mixed signs. No moment of 0.1 μB stayed that lowers the cell by 3 meV, so the final runs start with no spin.", "tests": "Our sums gave free electrons' exact conductance within 1% in one, two and three dimensions, but they can miscount at a node or a small gap, usually upwards, unless the mesh there is very fine. Several metals' bulk conductances are within about 1% of those that a second code, our DFT code, gave by another method, and CoSi's and CuAl2's within 3%. A finer mesh moved most tested bulks' by at most about 1%. In seven films, of Cu, Ru, Mo, NiAl, MoP, CoSi and NbAs, a cutoff of 600 eV, 5 Å more vacuum, denser k-points or a finer mesh for the bands moved r²SCAN's conductance by at most 1.1%, its excess energy by 0.4% and its work function by 0.03 eV (0.7%). ", "lab_check": "The conductance hasn't been checked against measurements. The work functions missed our check, on 24 clean faces of ten elements, in films of 1.5 nm or more, against Derry, Kern and Worth's recommended values (as arXiv:1902.07811 quotes them). On average r²SCAN's were 0.28 eV (5.9%) off, PBEsol's 0.20 eV (4.2%) and RPBE's 0.41 eV (8.7%), mostly too low, where our mark was 5%. Their changes between faces were 38 to 43% off, against a mark of 35%, though about 89% had the right sign.", "results": {"r²SCAN": {"ballistic_conductance_along": {"[10-1]": {"in_quanta_of_2e2_over_h_per_nm_of_width": 57.4, "per_area_of_the_cross_section_per_fOhm_m2": 0.889, "the_bulk's_per_fOhm_m2": 0.902, "over_the_bulk's": 0.985, "quanta_with_the_chemical_potential_shifted_by_eV": {"-0.2": 56.1, "-0.1": 56.8, "+0.1": 58.1, "+0.2": 58.6}, "conductivity_over_the_bulk's_if_all_states_had_one_lifetime": 0.945}, "[1-21]": {"in_quanta_of_2e2_over_h_per_nm_of_width": 53.4, "per_area_of_the_cross_section_per_fOhm_m2": 0.827, "the_bulk's_per_fOhm_m2": 0.865, "over_the_bulk's": 0.956, "quanta_with_the_chemical_potential_shifted_by_eV": {"-0.2": 52.0, "-0.1": 52.8, "+0.1": 54.0, "+0.2": 54.4}, "conductivity_over_the_bulk's_if_all_states_had_one_lifetime": 0.946}}, "density_of_states_at_the_chemical_potential_per_eV_and_atom_of_the_conductor": 0.274, "the_bulk's_density_of_states": 0.27, "work_function_eV": 5.16, "excess_energy_eV_per_atom": 0.038, "excess_energy_per_nominal_surface_J_m2": 0.86}, "PBEsol": {"lengths_scaled_by": 0.9891, "ballistic_conductance_along": {"[10-1]": {"in_quanta_of_2e2_over_h_per_nm_of_width": 58.0, "per_area_of_the_cross_section_per_fOhm_m2": 0.908, "the_bulk's_per_fOhm_m2": 0.918, "over_the_bulk's": 0.989, "quanta_with_the_chemical_potential_shifted_by_eV": {"-0.2": 56.8, "-0.1": 57.2, "+0.1": 58.4, "+0.2": 58.8}, "conductivity_over_the_bulk's_if_all_states_had_one_lifetime": 0.942}, "[1-21]": {"in_quanta_of_2e2_over_h_per_nm_of_width": 53.9, "per_area_of_the_cross_section_per_fOhm_m2": 0.844, "the_bulk's_per_fOhm_m2": 0.883, "over_the_bulk's": 0.956, "quanta_with_the_chemical_potential_shifted_by_eV": {"-0.2": 52.8, "-0.1": 53.1, "+0.1": 54.3, "+0.2": 54.7}, "conductivity_over_the_bulk's_if_all_states_had_one_lifetime": 0.942}}, "density_of_states_at_the_chemical_potential_per_eV_and_atom_of_the_conductor": 0.287, "the_bulk's_density_of_states": 0.284, "work_function_eV": 5.3, "excess_energy_eV_per_atom": 0.042, "excess_energy_per_nominal_surface_J_m2": 0.98}, "RPBE": {"lengths_scaled_by": 1.0173, "ballistic_conductance_along": {"[10-1]": {"in_quanta_of_2e2_over_h_per_nm_of_width": 56.4, "per_area_of_the_cross_section_per_fOhm_m2": 0.859, "the_bulk's_per_fOhm_m2": 0.873, "over_the_bulk's": 0.984, "quanta_with_the_chemical_potential_shifted_by_eV": {"-0.2": 55.2, "-0.1": 55.6, "+0.1": 57.0, "+0.2": 57.6}, "conductivity_over_the_bulk's_if_all_states_had_one_lifetime": 0.947}, "[1-21]": {"in_quanta_of_2e2_over_h_per_nm_of_width": 52.5, "per_area_of_the_cross_section_per_fOhm_m2": 0.799, "the_bulk's_per_fOhm_m2": 0.836, "over_the_bulk's": 0.956, "quanta_with_the_chemical_potential_shifted_by_eV": {"-0.2": 51.2, "-0.1": 51.7, "+0.1": 53.1, "+0.2": 53.6}, "conductivity_over_the_bulk's_if_all_states_had_one_lifetime": 0.948}}, "density_of_states_at_the_chemical_potential_per_eV_and_atom_of_the_conductor": 0.298, "the_bulk's_density_of_states": 0.295, "work_function_eV": 4.97, "excess_energy_eV_per_atom": 0.023, "excess_energy_per_nominal_surface_J_m2": 0.51}, "PBEsol+SOC": {"lengths_scaled_by": 0.9891, "ballistic_conductance_along": {"[10-1]": {"in_quanta_of_2e2_over_h_per_nm_of_width": 57.8, "per_area_of_the_cross_section_per_fOhm_m2": 0.904, "the_bulk's_per_fOhm_m2": 0.917, "over_the_bulk's": 0.986, "quanta_with_the_chemical_potential_shifted_by_eV": {"-0.2": 56.6, "-0.1": 57.2, "+0.1": 58.3, "+0.2": 58.6}, "conductivity_over_the_bulk's_if_all_states_had_one_lifetime": 0.938}, "[1-21]": {"in_quanta_of_2e2_over_h_per_nm_of_width": 53.8, "per_area_of_the_cross_section_per_fOhm_m2": 0.842, "the_bulk's_per_fOhm_m2": 0.884, "over_the_bulk's": 0.953, "quanta_with_the_chemical_potential_shifted_by_eV": {"-0.2": 52.7, "-0.1": 53.3, "+0.1": 54.3, "+0.2": 54.5}, "conductivity_over_the_bulk's_if_all_states_had_one_lifetime": 0.937}}, "density_of_states_at_the_chemical_potential_per_eV_and_atom_of_the_conductor": 0.303, "the_bulk's_density_of_states": 0.3}}, "agreement_on_the_conductance_per_area": {"[10-1]": {"range_across_methods_as_percent_of_their_mean": 6, "it_is": "within 3% of the bulk's in at least one method"}, "[1-21]": {"range_across_methods_as_percent_of_their_mean": 5, "it_is": "below the bulk's in every method"}}, "inside_the_film": {"about": "In r²SCAN. The shares of the conductance along [10-1] weigh each state by its projections on the atoms' spheres, which favour d orbitals.", "layers": 21, "spacings_of_the_top_layers_in_the_bulk_and_here_A": [[2.383, 2.415], [2.383, 2.365], [2.383, 2.368]], "percent_of_the_conductance_by_layer_from_the_top": [["Au", 5.1], ["Au", 4.7], ["Au", 4.7], ["Au", 4.7], ["Au", 4.7], ["Au", 4.7], ["Au", 4.8], ["Au", 4.8], ["Au", 4.7], ["Au", 4.8], ["Au", 4.7], ["Au", 4.8], ["Au", 4.7], ["Au", 4.8], ["Au", 4.7], ["Au", 4.7], ["Au", 4.7], ["Au", 4.7], ["Au", 4.7], ["Au", 4.7], ["Au", 5.1]], "surface_states": {"about": "States with over three quarters of their weight within 5 Å of the outermost atoms. We haven't tested which of them are topological.", "percent_of_the_conductance": 0, "percent_of_the_atoms_that_lie_there": 29}}, "structure_in_r²SCAN": {"repeat_A": [[2.9184, 0.0, 0.0], [1.4592, 2.5274, 0.0]], "currents'_directions": {"[10-1]": [1.0, 0.0, 0.0], "[1-21]": [0.0, -1.0, 0.0]}, "atoms_A": [["Au", 2.922, 1.69, 7.607], ["Au", 1.462, 0.848, 10.016], ["Au", 0.002, 0.005, 12.379], ["Au", 2.921, 1.69, 14.743], ["Au", 1.461, 0.848, 17.116], ["Au", 0.001, 0.005, 19.485], ["Au", 2.918, 1.69, 21.858], ["Au", 1.457, 0.848, 24.232], ["Au", -0.003, 0.006, 26.604], ["Au", 2.914, 1.691, 28.977], ["Au", 1.454, 0.85, 31.35], ["Au", -0.006, 0.008, 33.721], ["Au", 2.911, 1.694, 36.095], ["Au", 1.451, 0.852, 38.467], ["Au", -0.009, 0.01, 40.84], ["Au", 2.909, 1.696, 43.213], ["Au", 1.45, 0.854, 45.58], ["Au", -0.01, 0.012, 47.954], ["Au", 2.909, 1.697, 50.322], ["Au", 1.45, 0.855, 52.687], ["Au", -0.009, 0.012, 55.102]]}, "run_times": ["r²SCAN relaxation of a bulk crystal, in VASP, 2 runs (1 atoms): 11 to 29 s each on 16 vCPUs (AMD EPYC, Intel Xeon).", "r²SCAN bands of a bulk crystal, in VASP (1 atoms): 140 s on 16 vCPUs (AMD EPYC).", "PBEsol relaxation of a bulk crystal, in VASP, 2 runs (1 atoms): 5 to 12 s each on 16 vCPUs (AMD EPYC).", "PBEsol bands of a bulk crystal, in VASP (1 atoms): 50 s on 16 vCPUs (AMD EPYC).", "RPBE relaxation of a bulk crystal, in VASP, 2 runs (1 atoms): 8 to 11 s each on 16 vCPUs (AMD EPYC).", "RPBE bands of a bulk crystal, in VASP (1 atoms): 76 s on 16 vCPUs (Intel Xeon).", "PBEsol bands with spin–orbit coupling of a bulk crystal, in VASP (1 atoms): 169 s on 16 vCPUs (Intel Xeon).", "PBEsol relaxation of a film, in VASP, which ended unfinished, 2 runs (21 atoms): 7,558 to 15,547 s each on 16 vCPUs (AMD EPYC, Intel Xeon).", "PBEsol relaxation of a film, in VASP, 2 runs (21 atoms): 535 to 3,419 s each on 16 vCPUs (AMD EPYC).", "r²SCAN relaxation of a film, in VASP, which ended unfinished (21 atoms): 33,145 s on 16 vCPUs (AMD EPYC).", "r²SCAN relaxation of a film, in VASP (21 atoms): 9,119 s on 16 vCPUs (AMD EPYC).", "r²SCAN single point of a film, in VASP, 2 runs (21 atoms): 9,362 to 9,925 s each on 16 vCPUs (Intel Xeon).", "r²SCAN bands of a film, in VASP (21 atoms): 24,646 s on 16 vCPUs (Intel Xeon).", "r²SCAN single point of a bulk crystal, in VASP (1 atoms): 215 s on 16 vCPUs (AMD EPYC).", "PBEsol bands of a film, in VASP (21 atoms): 8,373 s on 16 vCPUs (AMD EPYC).", "PBEsol single point of a bulk crystal, in VASP (1 atoms): 62 s on 16 vCPUs (AMD EPYC).", "RPBE bands of a film, in VASP (21 atoms): 14,431 s on 16 vCPUs (Intel Xeon).", "RPBE single point of a bulk crystal, in VASP (1 atoms): 89 s on 16 vCPUs (AMD EPYC).", "PBEsol bands with spin–orbit coupling of a film, in VASP (21 atoms): 22,977 s on 16 vCPUs (Intel Xeon)."]}